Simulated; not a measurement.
{"formula": "CaCd2Sb2", "space_group": "P-3m1", "property": "orbital make-up of the electronic states", "method": {"name": "r²SCAN+rVV10, with Löwdin's projections of the states", "program": "our DFT code", "known_error": "In our tests on 61 crystals, our DFT code and VASP agreed within 0.05 eV on a centre and 1 point on a share nine times in ten, but another choice of orbitals often changes a share by 10 to 60% of itself, and typically moves a centre by 0.1 eV, or by 0.3 for an early metal's d and 0.7 for a metal's p."}, "notes": ["Our DFT code projects the states on free atoms' orbitals, made orthogonal by Löwdin's method, and our own script averages over energy, so counts and shares are approximate.", "A shell's centre is the mean energy of the middle 80% of its filled states, over all its element's atoms, and its marks are the means around their 10% and 90% points. Its count includes its share of the bonds, so a formally empty shell has one too.", "In our tests against measurement (in arXiv:1505.05245 and arXiv:2007.11150), r²SCAN put the d states of Zn and Cd 1.6 to 3.2 eV too high.", "Energies are from the valence-band top, and states are counted down to −17 eV. A shell may have gaps between its marks, so its centre is a mean and needn't be a level. Weight in a distant band can pull a mark far out, and the centre too.", "The shares of the highest filled and the lowest empty state are means over any states that are degenerate with them. Those within 0.3 eV can differ, since a flatter band nearby can outweigh that state.", "The empty d shell of Ca is projected on for the shares, and not for the counts.", "The d shell of Ca is wide enough to take in part of the neighbours' states, so its weight in the filled states can be too high.", "These states are calculated without spin–orbit coupling, which would split Sb 5p.", "The remaining notes are on the crystal's structure and ground state.", "Without spin–orbit coupling, a narrow gap in r²SCAN+rVV10 of a compound of Sb, Te, Hg or Tl can be too wide as well as too narrow.", "With spin–orbit coupling a gap in r²SCAN+rVV10 is usually too narrow, so it needn't be nearer the real one than the gap without."], "caution": "Some of these results are doubtful; see the notes after them.", "values": {"filled_shells": {"Cd 4d": {"electrons_per_atom": 10.0, "centre_eV": -9.34, "lower_mark_eV": -9.9, "upper_mark_eV": -8.8}, "Sb 5s": {"electrons_per_atom": 1.8, "centre_eV": -9.57, "lower_mark_eV": -10.6, "upper_mark_eV": -6.2}, "Sb 5p": {"electrons_per_atom": 4.7, "centre_eV": -2.54, "lower_mark_eV": -4.9, "upper_mark_eV": -1.1}}, "shares_within_0.3_eV_of_the_valence_band_top_percent": {"Sb 5p": 89, "Ca 3d": 3, "Cd 4d": 3, "the rest": 4}, "shares_within_0.3_eV_of_the_conduction_band_bottom_percent": {"Ca 3d": 17, "Sb 5p": 12, "Sb 5s": 6, "Cd 4d": 1, "the rest": 64}, "shares_of_the_highest_filled_state_percent": {"Sb 5p": 95, "Cd 4d": 3, "the rest": 2}, "shares_of_the_lowest_empty_state_percent": {"Sb 5s": 17, "Sb 5p": 4, "Cd 4d": 1, "Ca 3d": 1, "the rest": 78}}, "structure": {"cell": {"a": 4.656, "c": 7.568}, "sites": [["Ca", "1a", 0, 0, 0], ["Cd", "2d", "1/3", "2/3", 0.3706], ["Sb", "2d", "1/3", "2/3", 0.7633]], "relaxed_in": "r²SCAN+rVV10", "starting_structure": "a measured one from the Crystallography Open Database"}, "ground_state": {"method": "r²SCAN+rVV10", "program": "our DFT code", "energy_above_hull_meV_per_atom": 0, "magnetic_order": "none"}, "notes_on_the_results": {"notes": ["The rest of the states lies in shells that aren't named, such as most elements' outer s, or in no orbital, as between the atoms. At the conduction-band bottom it is so large that the named shells are a poor description. Most metals' empty p shells aren't projected on, so their neighbours' counts and shares take in part of that weight."]}, "run_times": {"this_property": ["Our DFT code, r²SCAN+rVV10 single point with density of states, 2 runs (5 atoms, 196 k-points, 1,568-point k-mesh for the density of states): 6 to 7 s each on 16 vCPUs (AMD EPYC).", "Of these, the runs added for the analysis of the shells (methods run: r²SCAN+rVV10) used 96 vCPU-seconds.", "Of these, the runs added for the analysis of the band edges (methods run: r²SCAN+rVV10) used 1.9 vCPU-minutes.", "A calculation may also rest on runs that weren't added for it."]}}